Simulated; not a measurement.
{"formula": "Hf3SnO8", "space_group": "P2", "property": "Bader charges", "method": {"name": "r²SCAN, with Bader's analysis of the density", "program": "our DFT code", "known_error": "In our tests on over 100 crystals, our DFT code's and VASP's mean charges of an element differed by 0.01 e in the median, and by about 0.3 e at most, in perchlorates, where our DFT code's match a calculation with all the electrons."}, "notes": ["A Bader charge is not an oxidation state: in a salt it's usually smaller, and in an alloy it also counts how the atoms share the space.", "Our own script averages the atoms' charges, and gives any maximum of the density on a bond between two like atoms of a non-metal or metalloid to those atoms.", "The values leave out spin–orbit coupling.", "The remaining notes are on the crystal's structure and ground state.", "The gap in r²SCAN is typically 20 to 30% too narrow, by our tests."], "values": {"mean_charges_e": {"Hf": 2.75, "Sn": 2.61, "O": -1.36}, "mean_basin_volumes_Å3": {"Hf": 10.0, "Sn": 9.9, "O": 13.2}}, "structure": {"cell": {"a": 4.882, "b": 5.728, "c": 5.217, "beta": 90.5}, "sites": [["Hf", "1a", 0, 0, 0], ["Hf", "1b", 0, 0.6424, 0.5], ["Hf", "1c", 0.5, 0.4999, 0], ["Sn", "1d", 0.5, 0.1474, 0.5], ["O", "2e", 0.2209, 0.7114, 0.83], ["O", "2e", 0.231, 0.9238, 0.329], ["O", "2e", 0.2729, 0.4225, 0.3251], ["O", "2e", 0.2751, 0.2105, 0.8249]], "relaxed_in": "r²SCAN", "starting_structure": "a calculated one from the Materials Project"}, "ground_state": {"method": "r²SCAN", "program": "our DFT code", "energy_above_hull_meV_per_atom": 34, "magnetic_order": "none"}, "run_times": {"this_property": ["Our DFT code, r²SCAN single point with Bader charges (12 atoms, 256 k-points): 31 s on 4 vCPUs (AMD EPYC)."]}}